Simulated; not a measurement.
{"reaction": "RhHF2 → RhF + HF", "what": "Reductive elimination of H–F from difluorohydridorhodium, in the gas", "about": "Each species is calculated as one uncharged molecule in vacuum, in its lowest form found, whatever its form in a real solid, liquid or vapour. Molecules are chosen to fill series, and some have never been made.", "series": ["Reductive elimination of H–F from MHF2, in the gas", "Reductive elimination of H–X from RhHX2, in the gas"], "method": {"program": "The DFT code, in Gaussian basis sets, with all electrons and scalar relativity (X2C).", "structures": "Shapes, conformers and spins were searched with the learned potential OrbMol-v2. The lowest few of each spin were then relaxed in PBE0-D3(BJ), which also gave the harmonic vibrations. That used x2c-TZVPPall on C and H, and the energies' basis on other atoms.", "energies": "Single points on those structures, each with a search for lower electronic states, in x2c-TZVPPall (quadruple zeta from K on) with added diffuse functions, and with no counterpoise correction. Open shells are unrestricted, and so is a singlet where that lowers it. Each species has the spin that is lowest in ωB97M-V, which is the main method. ωB97M(2) is a double hybrid. Its second-order term can fail badly for a partly filled d shell, above all in the first row.", "CCSD(T)": "On restricted Hartree–Fock orbitals, in x2c-TZVPPall, plus MP2's change on going to x2c-QZVPPall with added diffuse functions. Hf to Hg instead have cc-pwCVTZ-PP and cc-pwCVQZ-PP, with core potentials. The valence is correlated, with any shells just under it, and the rest is frozen. It isn't extrapolated to a complete basis. Where CCSD(T)'s reference wasn't Hartree–Fock's lowest determinant, both runs of MP2 kept that reference, by maximum overlap. ", "thermal_terms": "An ideal gas at 1 bar, of rigid rotors with PBE0-D3(BJ)'s unscaled harmonic vibrations. The entropy of modes under about 100 cm⁻¹ is damped by Grimme's formula. Only one conformer counts, so entropies and free energies of floppy molecules are rough. All the methods share these terms, and the spin–orbit shift.", "charges_and_bond_orders": "Intrinsic charges and spin populations come from the DFT code's own form of intrinsic atomic orbitals, and bond orders are Wiberg–Mayer indices in similar orbitals.", "spin_orbit_coupling": "Its shift is that of self-consistent two-component PBE0, in a triple-zeta basis with spin–orbit core potentials on heavy atoms. A light degenerate radical has its first-order lowering instead, and a free F, Cl or Br atom has its hydride's shift plus that lowering (an atom's from the DFT code's built-in PBE atom)."}, "check_against_measurements": "This reaction counts as unchecked, as the check had too few cases like it. On 16 measured enthalpies of reductive elimination (of H2, CH4, SiH4 or a halogen, mostly from groups 13 and 14), ωB97M-V is off by a mean of 11 kJ/mol (3.7%), and passes the marks that were set beforehand.", "check_of_the_search": "Of 139 random reactions that were searched again, with 2.5 times the effort and other random starts, 0 of 263 species and 2 of 32 saddles came out over 4 kJ/mol lower. The largest fall in a barrier was 41 kJ/mol (13%). The reaction enthalpies moved by a mean of 0.1 kJ/mol (0.04%). That leaves out 1 whose repeat hadn't ended.", "doubts": ["RhF has a degenerate ground state, whose spin–orbit lowering (about 14 kJ/mol to first order) is treated only roughly, and may be missed in part or wholly. Every method shares that error.", "Some of these results are doubtful; see the notes after them."], "products_less_reactants": {"enthalpy_at_298_K_kJ_per_mol": {"ωB97M-V": 57.0, "PBE0-D3(BJ)": 80.6, "r²SCAN-D4": 133.4, "ωB97M(2)": 75.6, "CCSD(T)": 79.4}, "agreement": "The 5 values agree on its sign. They span 76 kJ/mol, or 134% of ωB97M-V's.", "its_parts_kJ_per_mol": {"ωB97M-V electronic energy": 54.4, "spin–orbit shift": -2.7, "PBE0-D3(BJ) zero-point energy": 1.5, "heating to 298 K": 3.7}, "PBE0-D3(BJ)_entropy_at_298_K_J_per_mol_K": 122, "ωB97M-V_Gibbs_energy_at_1_bar_kJ_per_mol": {"298 K": 21, "500 K": -4, "700 K": -29}, "D3(BJ)_dispersion's_part_of_PBE0's_value_kJ_per_mol": 2.0}, "barrier": {"path": "One step, in the reactant's spin, in which a hydrogen moves from the centre to the ligand, which leaves. No other mechanism was searched, and one may be faster.", "search": "It's the lowest found in 16 tries with the learned potential OrbMol-v2, refined in PBE0-D3(BJ). It was followed downhill to both sides in PBE0-D3(BJ) too.", "check_against_measurements": "This reaction counts as unchecked, as the check had too few cases like it. A check on 9 measured activation energies (of β-hydride elimination from alkyls of B, Al and Ga, and of the decay of SiH4, Si2H6 and GeH4) missed its marks, as only 5 gave a saddle in PBE0. With ωB97M-V added for such saddles, 9 of the same cases give one, and ωB97M-V is off by a mean of 10 kJ/mol (6.3%), and most on Si2H6, whose saddle lies under its products. Its changes between like molecules are 83% off, and too few are clear for a verdict.", "from_the_separate_reactants_to_the_saddle_without_tunnelling": {"enthalpy_at_298_K_kJ_per_mol": {"ωB97M-V": 73.6, "PBE0-D3(BJ)": 77.2, "r²SCAN-D4": 92.9, "ωB97M(2)": 80.4, "CCSD(T)": 80.2}, "agreement": "The 5 values agree on its sign. They span 19 kJ/mol, or 26% of ωB97M-V's.", "its_parts_kJ_per_mol": {"ωB97M-V electronic energy": 79.9, "spin–orbit shift": -0.5, "PBE0-D3(BJ) zero-point energy": -5.6, "heating to 298 K": -0.2}, "PBE0-D3(BJ)_entropy_at_298_K_J_per_mol_K": 3, "ωB97M-V_Gibbs_energy_at_1_bar_kJ_per_mol": {"298 K": 73, "500 K": 72, "700 K": 73}, "D3(BJ)_dispersion's_part_of_PBE0's_value_kJ_per_mol": 0.1}, "saddle_in_PBE0-D3(BJ)": {"imaginary_wavenumber_cm⁻¹": 1096, "breaking": [{"bond": "Rh–H", "length_Å": 1.593, "order": 0.56}, {"bond": "Rh–F", "length_Å": 2.0, "order": 0.42}], "forming": [{"bond": "F–H", "length_Å": 1.296, "order": 0.33}], "moving_hydrogen's_intrinsic_charge_e": 0.26, "centre's_intrinsic_charge_e": 0.84, "atoms_Å": "Rh 0.000 0.000 0.000; H -1.147 0.846 -0.711; F -1.882 0.593 0.326; F 1.734 -0.458 -0.471"}}, "rates": {"method": "Transition-state theory for this one path, with no tunnelling or recrossing. It's capped where the step or its reverse would outrun the collisions of hard spheres 5 Å across. It's the forward rate alone, in the high-pressure limit, so a small molecule at a reactor's pressure can be far slower, and a surface far faster. The rates aren't checked against measurements, and an error of 10 kJ/mol changes one 8-fold at 300 °C. The methods share their entropies, whose error can be tenfold too, and isn't in the spread.", "200 °C": {"log10_of_the_rate_per_s": {"ωB97M-V": 5.0, "PBE0-D3(BJ)": 4.6, "r²SCAN-D4": 1.6, "ωB97M(2)": 4.2, "CCSD(T)": 4.3}, "spread_across_methods_in_powers_of_ten": 3.4, "in_ωB97M-V": {"set_by": "the saddle", "ΔH_kJ_per_mol": 73, "log10_of_the_prefactor_of_exp(−ΔH/RT)_per_s": 13.0}}, "300 °C": {"log10_of_the_rate_per_s": {"ωB97M-V": 6.5, "PBE0-D3(BJ)": 6.2, "r²SCAN-D4": 4.2, "ωB97M(2)": 5.9, "CCSD(T)": 5.9}, "spread_across_methods_in_powers_of_ten": 2.3, "in_ωB97M-V": {"set_by": "the saddle", "ΔH_kJ_per_mol": 72, "log10_of_the_prefactor_of_exp(−ΔH/RT)_per_s": 13.1}}, "400 °C": {"log10_of_the_rate_per_s": {"ωB97M-V": 7.5, "PBE0-D3(BJ)": 7.2, "r²SCAN-D4": 6.0, "ωB97M(2)": 7.0, "CCSD(T)": 7.0}, "spread_across_methods_in_powers_of_ten": 1.6, "in_ωB97M-V": {"set_by": "the saddle", "ΔH_kJ_per_mol": 72, "log10_of_the_prefactor_of_exp(−ΔH/RT)_per_s": 13.1}}}, "species": [{"species": "RhHF2", "name": "difluorohydridorhodium", "formula": "HF2Rh", "spin": "triplet", "⟨S²⟩_in_ωB97M-V": 2.008, "spins_tried": ["singlet", "triplet", "quintet"], "electronic_energies_of_other_low_spins_over_this_one_kJ_per_mol": {"broken-symmetry singlet (a mixture of spins, with ⟨S²⟩ = 0.98 in ωB97M-V)": {"ωB97M-V": 31.2, "PBE0-D3(BJ)": 30.8, "r²SCAN-D4": 31.3, "ωB97M(2)": 31.1}}, "starts_relaxed": {"by the learned potential": 42, "by DFT, until clearly higher": 15}, "in_PBE0-D3(BJ)": {"bonds_to_the_centre": [{"ligand": "H", "count": 1, "distances_Å": {"Rh–H": 1.531}, "bond_order": 0.88, "relaxed_force_constant_N_per_m": 270, "ligand's_intrinsic_charge_e": 0.01}, {"ligand": "F", "count": 2, "distances_Å": {"Rh–F": 1.837}, "bond_order": 0.68, "relaxed_force_constant_N_per_m": 382, "ligand's_intrinsic_charge_e": -0.53}], "angles_degrees": {"F–Rh–F": [172], "F–Rh–H": [87, 101]}, "centre's_charge_e": {"intrinsic": 1.05, "Bader": 1.13}, "centre's_intrinsic_spin_population": 1.68, "dipole_moment_D": 0.36, "highest_filled_level_eV": -8.24, "orbital_gap_eV": 3.49, "zero_point_energy_kJ_per_mol": 26.6, "entropy_at_298_K_J_per_mol_K": 292, "strongest_harmonic_infrared_bands_[cm⁻¹,km/mol]": [[173, 19], [188, 11], [536, 12], [661, 24], [718, 205]], "atoms_Å": "Rh 0.000 0.000 0.000; H -0.520 0.788 -1.205; F -1.645 0.276 0.769; F 1.699 -0.406 -0.544"}}, {"species": "RhF", "name": "rhodium monofluoride", "formula": "FRh", "spin": "triplet", "⟨S²⟩_in_ωB97M-V": 2.003, "spins_tried": ["singlet", "triplet", "quintet"], "electronic_energies_of_other_low_spins_over_this_one_kJ_per_mol": {"broken-symmetry singlet (a mixture of spins, with ⟨S²⟩ = 0.73 in ωB97M-V)": {"ωB97M-V": 18.3, "PBE0-D3(BJ)": 19.2, "r²SCAN-D4": 26.8, "ωB97M(2)": 18.4}}, "starts_relaxed": {"by the learned potential": 30, "by DFT, until clearly higher": 3}, "in_PBE0-D3(BJ)": {"bonds_to_the_centre": [{"ligand": "F", "count": 1, "distances_Å": {"Rh–F": 1.936}, "bond_order": 0.6, "relaxed_force_constant_N_per_m": 281, "ligand's_intrinsic_charge_e": -0.67}], "centre's_charge_e": {"intrinsic": 0.67, "Bader": 0.67}, "centre's_intrinsic_spin_population": 1.95, "dipole_moment_D": 4.77, "highest_filled_level_eV": -6.67, "orbital_gap_eV": 3.68, "zero_point_energy_kJ_per_mol": 3.3, "entropy_at_298_K_J_per_mol_K": 240, "strongest_harmonic_infrared_bands_[cm⁻¹,km/mol]": [[545, 87]], "atoms_Å": "Rh 0.000 0.000 0.000; F -1.271 -1.410 -0.377"}}, {"species": "HF", "name": "hydrogen fluoride", "formula": "HF", "smiles": "F", "spin": "singlet"}], "notes_on_the_results": {"doubts": ["CCSD(T) is unsure for RhHF2, whose T1 diagnostic is 0.050.", "The DFT code warned of RhHF2 in CCSD(T) (reference not lowest), so that method's value is less sure.", "The DFT code warned of RhF in ωB97M-V (unstable start), so that method's value is less sure.", "The DFT code warned of RhF in ωB97M(2) (unstable start), so that method's value is less sure.", "The DFT code warned of RhF in r²SCAN-D4 (unstable start), so that method's value is less sure.", "CCSD(T) is unsure for the saddle, whose T1 diagnostic is 0.044."]}, "run_times": ["search over shapes, conformers and spins, with the learned potential OrbMol-v2, 3 runs (2 to 4 atoms): 10 to 23 s each on 4 vCPUs (AMD EPYC).", "PBE0-D3(BJ) relaxations and vibrations, in the DFT code, 3 runs (2 to 4 atoms): 4 to 920 s each on 4 vCPUs (AMD EPYC).", "single points in four functionals, with PBE0's charges and bond orders, in the DFT code, 6 runs (2 to 4 atoms): 9 to 97 s each on 4 vCPUs (AMD EPYC).", "PBE0 single points without and with spin–orbit coupling, in the DFT code, 4 runs (2 to 4 atoms): 3 to 21 s each on 4 vCPUs (AMD EPYC).", "CCSD(T) in a triple-zeta basis, and MP2 in a quadruple-zeta one, in the DFT code, 3 runs (4 atoms): 78 to 164 s each on 8 vCPUs (AMD EPYC, Intel Xeon).", "CCSD(T) in a triple-zeta basis, and MP2 in a quadruple-zeta one, in the DFT code, 2 runs (2 atoms): 3 to 49 s each on 4 vCPUs (AMD EPYC).", "search for the saddle point, with the learned potential OrbMol-v2 (4 atoms): 57 s on 4 vCPUs (AMD EPYC).", "PBE0-D3(BJ) saddle search and vibrations, in the DFT code (4 atoms): 230 s on 4 vCPUs (AMD EPYC)."]}